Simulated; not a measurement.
{"formula": "Ti2NiAl3", "space_group": "P6_3/mmc", "property": "a calculation that gave no result", "of": {"calculation": "magnetocrystalline anisotropy", "settings": {"functional": "r2SCAN", "self-consistent": false}}, "method": {"name": "magnetocrystalline anisotropy, for the crystal as relaxed in r²SCAN", "program": "dft"}, "notes": ["The remaining notes are on the crystal's structure and ground state.", "r²SCAN can give a metal moments that are too large, or that the real one lacks, and can choose the wrong order."], "structure": {"cell": {"a": 5.121, "c": 7.831}, "sites": [["Ti", "4f", "1/3", "2/3", 0.0658], ["Ni", "2a", 0, 0, 0], ["Al", "6h", 0.8325, 0.665, 0.25]], "relaxed_in": "r²SCAN", "starting_structure": "a calculated one from the Materials Project"}, "ground_state": {"method": "r²SCAN", "program": "dft", "energy_above_hull_meV_per_atom": 0, "magnetic_order": "ferromagnetic"}, "notes_on_the_results": {"notes": ["The anisotropy is not settled, since the spins' response to spin–orbit coupling could not be solved."]}, "run_times": {"this_calculation": ["r²SCAN single point with force-theorem magnetic anisotropy, stopped by an error (12 atoms, 320 k-points, spin-polarised): 28 s on 16 vCPUs (AMD EPYC)."]}}